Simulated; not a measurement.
{"material": "amorphous Si₈₂Ca₁₈ oxynitride with 73% N", "family": "silicate glasses and oxynitrides", "design": {"base": "Si", "second": "Ca", "second_percent": 18, "third": null, "third_percent": 0, "fourth": null, "fourth_percent": 0, "nitrogen": 73}, "nominal_atomic_percent": {"Ca": 7.71, "N": 41.71, "O": 15.43, "Si": 35.14}, "method": "One cell of this glass, which learned potentials quenched from the melt and DFT then relaxed. One cell's values scatter about the glass's. Springs kept the hot anions from pairing. So fast a quench leaves more disorder than a real glass has, and the composition may really crystallise or unmix. VASP then calculated the cells in r²SCAN+rVV10 at one k-point, without spin. A cell counts as relaxed if no force is over 0.15 eV/Å. A learned potential proposes how the ions follow a strain or a field, and directions in which it slides are pinned. That can leave one cell's modulus a fifth too high. The moduli are Voigt's averages, an upper bound. Neighbours are counted within 1.32 times the cation's usual distance to its three nearest anions, and their means are over the cations. The mean bond length averages each kind of bond's median. The formation energy is from the elements' crystals and molecules, whose runs had their own cutoff and k-meshes, with no correction. The electrons' responses are plain r²SCAN's. The spectrum is of independent electrons on a finer mesh, with the empty bands raised by HSE06's shift. Tauc's line is fitted where α is 30,000 to 200,000 per cm, and no gap is given where it ends well below the cells' lowest transitions. The index is at 633 nm, from ε∞ in a finite field, with that spectrum's dispersion.", "check_against_measurements": {"summary": "Against measurements on dense films and bulk glasses of oxides and oxynitrides, this method's mean error, and its root-mean-square error in a change, were: density 1% low and 5% (45 cases); Young's modulus 18% low and 21% (29 cases); index 1% high and 3% (34 cases); dielectric constant κ 3% low and 37% (76 cases); Tauc gap 13% low and 23% (31 cases, and 1 with no value). Over amorphous materials of all sorts, they were 1% high and 2% for 50 bond lengths, and 1% high and 13% for 53 coordination numbers. No formation energy or thermal conductivity was compared.", "properties": {"density": {"bar": "met", "least_change_taken_as_resolved": "12%"}, "Young's modulus": {"bar": "missed, with an error in a change of 21% (23% among films), against a bar of 11% and 64% for predicting no change", "least_change_taken_as_resolved": "26%"}, "refractive index": {"bar": "missed, with an error in a change of 4.1% among films, against a bar of 3.5% and 19% for predicting no change", "least_change_taken_as_resolved": "7%"}, "dielectric constant κ": {"bar": "missed, with an error in a change of 37% (45% among films), against a bar of 15% and 90% for predicting no change", "least_change_taken_as_resolved": "45%"}, "Tauc gap": {"bar": "missed, with an error in a change of 23%, against a bar of 9% and 39% for predicting no change", "least_change_taken_as_resolved": "26%"}, "mean bond length": {"bar": "missed, with an error in a change of 2.7% among films, against a bar of 2% and 22% for predicting no change", "least_change_taken_as_resolved": "4%"}, "mean coordination number": {"bar": "missed, with an error in a change of 13% (15% among films), against a bar of 10% and 69% for predicting no change", "least_change_taken_as_resolved": "17%"}}}, "atoms_in_the_cell": {"Ca": 7, "N": 42, "O": 16, "Si": 36}, "density_g_per_cm3": 2.793, "youngs_modulus_gpa": 167.369, "mean_coordination": 4.349, "mean_bond_length_angstrom": 1.9, "formation_energy_ev_per_atom": -1.591, "bulk_modulus_gpa": 113.934, "shear_modulus_gpa": 66.672, "failures": [], "structure_from_the_learned_potential": {"cubic_cell_side_angstrom": 10.85, "positions_angstrom": {"Ca": [[4.833, 5.349, 7.163], [5.268, 8.709, 9.439], [7.441, 1.454, 3.109], [1.834, 3.24, 9.602], [10.16, 3.758, 4.05], [10.13, 5.28, 0.473], [7.39, 4.16, 1.509]], "N": [[2.61, 9.314, 7.305], [3.374, 0.979, 8.985], [7.884, 6.471, 0.579], [4.364, 8.589, 4.886], [1.387, 2.214, 4.379], [5.616, 1.3, 4.709], [8.496, 4.457, 9.728], [3.221, 7.969, 0.352], [1.266, 6.216, 1.223], [1.57, 10.069, 4.583], [10.122, 9.911, 10.81], [0.802, 0.118, 8.694], [2.071, 10.494, 0.215], [10.503, 5.868, 5.005], [6.524, 3.96, 5.836], [3.739, 6.411, 2.592], [5.509, 6.076, 4.418], [9.507, 3.281, 1.865], [4.909, 10.563, 0.193], [10.414, 0.551, 6.226], [8.618, 2.321, 5.059], [1.686, 7.561, 4.063], [5.984, 2.051, 1.427], [3.798, 3.584, 2.843], [0.608, 9.087, 2.137], [2.134, 5.099, 4.075], [1.675, 6.472, 6.863], [6.217, 1.258, 9.326], [5.264, 10.055, 7.09], [8.869, 0.283, 8.844], [7.503, 0.378, 6.661], [0.199, 4.86, 9.021], [3.345, 9.181, 2.501], [0.339, 1.743, 0.058], [4.212, 7.468, 7.63], [3.083, 5.282, 10.04], [5.88, 5.877, 9.43], [8.579, 8.911, 2.159], [3.932, 3.834, 5.286], [1.467, 7.341, 9.232], [5.899, 7.992, 2.115], [9.178, 4.414, 6.904]], "O": [[7.512, 8.92, 10.498], [8.406, 10.622, 4.308], [7.103, 8.389, 4.446], [5.127, 4.276, 0.66], [9.93, 6.883, 7.543], [4.561, 3.491, 8.961], [10.328, 2.457, 8.315], [3.413, 2.091, 0.53], [7.825, 4.785, 3.564], [7.866, 6.325, 5.761], [7.771, 2.637, 7.804], [9.915, 8.633, 4.44], [9.885, 0.519, 2.196], [7.742, 0.402, 0.456], [5.125, 1.925, 7.001], [2.222, 1.002, 6.582]], "Si": [[2.515, 7.662, 7.856], [8.811, 0.751, 5.592], [10.007, 9.786, 1.627], [6.156, 0.857, 0.222], [4.526, 2.917, 1.452], [0.552, 8.864, 3.853], [4.667, 4.845, 10.04], [2.922, 9.028, 4.119], [2.629, 3.308, 4.19], [8.554, 10.252, 10.267], [4.234, 8.87, 6.651], [7.443, 8.01, 1.147], [10.211, 1.927, 1.35], [1.245, 6.218, 5.227], [1.176, 0.804, 5.332], [2.249, 6.598, 10.65], [8.447, 9.056, 3.869], [4.217, 7.831, 1.76], [5.873, 0.404, 6.138], [7.513, 1.099, 8.219], [7.439, 5.692, 9.982], [0.593, 0.161, 10.379], [5.262, 2.773, 5.484], [10.321, 0.849, 7.961], [9.402, 5.977, 6.259], [6.996, 5.295, 4.812], [3.499, 0.53, 10.712], [5.677, 7.768, 3.946], [2.327, 0.04, 7.894], [2.176, 9.19, 1.265], [4.115, 5.129, 3.758], [4.798, 1.903, 8.617], [9.653, 3.995, 8.519], [2.03, 6.271, 2.697], [0.5, 6.298, 8.217], [8.054, 3.282, 6.328]]}}, "structure_relaxed_by_dft": {"cubic_cell_side_angstrom": 10.829, "positions_angstrom": {"Ca": [[4.808, 5.335, 7.156], [5.276, 8.699, 9.4], [7.436, 1.463, 3.102], [1.819, 3.229, 9.58], [10.146, 3.755, 4.054], [10.106, 5.253, 0.477], [7.382, 4.141, 1.494]], "N": [[2.597, 9.302, 7.279], [3.376, 0.973, 8.971], [7.867, 6.455, 0.578], [4.362, 8.581, 4.879], [1.361, 2.21, 4.356], [5.6, 1.297, 4.691], [8.468, 4.428, 9.72], [3.221, 7.949, 0.34], [1.266, 6.195, 1.206], [1.573, 10.053, 4.574], [10.113, 9.885, 10.787], [0.809, 0.128, 8.681], [2.071, 10.476, 0.22], [10.456, 5.889, 4.984], [6.5, 3.946, 5.826], [3.725, 6.397, 2.589], [5.481, 6.067, 4.423], [9.488, 3.275, 1.886], [4.911, 10.537, 0.208], [10.403, 0.546, 6.209], [8.601, 2.314, 5.042], [1.688, 7.543, 4.055], [5.979, 2.051, 1.424], [3.792, 3.583, 2.835], [0.611, 9.06, 2.134], [2.099, 5.077, 4.066], [1.663, 6.457, 6.845], [6.215, 1.259, 9.311], [5.249, 10.045, 7.088], [8.863, 0.275, 8.818], [7.493, 0.369, 6.644], [0.187, 4.849, 9.009], [3.342, 9.163, 2.494], [0.342, 1.751, 0.07], [4.2, 7.453, 7.611], [3.069, 5.265, 9.991], [5.869, 5.875, 9.403], [8.557, 8.893, 2.156], [3.902, 3.816, 5.29], [1.459, 7.328, 9.209], [5.891, 7.963, 2.123], [9.16, 4.412, 6.885]], "O": [[7.501, 8.9, 10.47], [8.389, 10.605, 4.29], [7.094, 8.368, 4.448], [5.117, 4.278, 0.659], [9.902, 6.878, 7.536], [4.562, 3.485, 8.939], [10.324, 2.456, 8.295], [3.414, 2.087, 0.523], [7.784, 4.774, 3.556], [7.828, 6.316, 5.764], [7.778, 2.624, 7.783], [9.9, 8.626, 4.437], [9.88, 0.513, 2.203], [7.742, 0.404, 0.453], [5.114, 1.912, 6.988], [2.231, 1.015, 6.563]], "Si": [[2.502, 7.654, 7.832], [8.799, 0.746, 5.579], [9.99, 9.761, 1.626], [6.156, 0.854, 0.222], [4.522, 2.916, 1.451], [0.556, 8.849, 3.847], [4.655, 4.841, 10.017], [2.925, 9.02, 4.111], [2.617, 3.298, 4.181], [8.55, 10.228, 10.238], [4.226, 8.86, 6.639], [7.426, 7.994, 1.149], [10.212, 1.926, 1.372], [1.224, 6.209, 5.211], [1.174, 0.806, 5.319], [2.246, 6.585, 10.615], [8.43, 9.039, 3.862], [4.211, 7.816, 1.755], [5.865, 0.395, 6.114], [7.505, 1.091, 8.203], [7.423, 5.674, 9.965], [0.596, 0.169, 10.367], [5.238, 2.762, 5.477], [10.309, 0.847, 7.941], [9.368, 5.98, 6.25], [6.962, 5.286, 4.811], [3.499, 0.521, 10.698], [5.663, 7.76, 3.947], [2.325, 0.048, 7.877], [2.175, 9.168, 1.259], [4.111, 5.126, 3.749], [4.794, 1.895, 8.601], [9.62, 3.979, 8.503], [2.018, 6.249, 2.688], [0.492, 6.285, 8.207], [8.038, 3.277, 6.307]]}}, "run_times": ["melt and quench on the learned potential PET-MAD-S 1.6 (with VASP's single points, to correct its pressure), 6 runs (98 to 101 atoms): 3,127 to 6,539 s each on 4 vCPUs (AMD EPYC, Intel Xeon).", "r²SCAN+rVV10 relaxation in VASP, 6 runs (98 to 101 atoms): 208 to 430 s each on 16 vCPUs (AMD EPYC, Intel Xeon).", "r²SCAN response to a field in VASP, 4 runs (100 to 101 atoms): 634 to 954 s each on 16 vCPUs (AMD EPYC, Intel Xeon).", "r²SCAN+rVV10 force constants in VASP, 4 runs (100 to 101 atoms): 380 to 786 s each on 16 vCPUs (AMD EPYC, Intel Xeon).", "r²SCAN+rVV10 elastic constants in VASP, 6 runs (98 to 101 atoms): 723 to 934 s each on 16 vCPUs (AMD EPYC).", "HSE06 levels in VASP, 4 runs (100 to 101 atoms): 120 to 195 s each on 16 vCPUs (AMD EPYC, Intel Xeon).", "r²SCAN optical spectrum in VASP, 4 runs (100 to 101 atoms): 455 to 483 s each on 16 vCPUs (AMD EPYC, Intel Xeon)."]}